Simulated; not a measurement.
{"formula": "Sr2Au2Bi", "space_group": "Immm", "property": "orbital make-up of the electronic states", "method": {"name": "r²SCAN+rVV10, with Löwdin's projections of the states", "program": "our DFT code", "known_error": "In our tests on 61 crystals, our DFT code and VASP agreed within 0.05 eV on a centre and 1 point on a share nine times in ten, but another choice of orbitals often changes a share by 10 to 60% of itself, and typically moves a centre by 0.1 eV, or by 0.3 for an early metal's d and 0.7 for a metal's p."}, "notes": ["Our DFT code projects the states on free atoms' orbitals, made orthogonal by Löwdin's method, and our own script averages over energy, so counts and shares are approximate.", "A shell's centre is the mean energy of the middle 80% of its filled states, over all its element's atoms, and its marks are the means around their 10% and 90% points. Its count includes its share of the bonds, so a formally empty shell has one too.", "Energies are from the Fermi level, and states are counted down to −12 eV, or −17 for Bi 6s and Bi 6p. A shell may have gaps between its marks, so its centre is a mean and needn't be a level. Weight in a distant band can pull a mark far out, and the centre too.", "Densities of states are of both spins, and are converged to about 5%, except beside narrow peaks and in dips. Those at the Fermi level are averaged over about 0.1 eV, so beside a steep edge they take in its tail.", "The rest of the states lies in shells that aren't named, such as most elements' outer s, or in no orbital, as between the atoms. Most metals' empty p shells aren't projected on, so their neighbours' counts and shares take in part of that weight.", "The empty d shell of Sr is projected on for the shares, and not for the counts.", "The d shell of Sr is wide enough to take in part of the neighbours' states, so its weight at the Fermi level can be too high.", "These states are calculated without spin–orbit coupling, which would split Au 5d and Bi 6p."], "values": {"filled_shells": {"Au 5d": {"electrons_per_atom": 9.8, "centre_eV": -4.87, "lower_mark_eV": -5.6, "upper_mark_eV": -3.9}, "Bi 6s": {"electrons_per_atom": 1.9, "centre_eV": -11.25, "lower_mark_eV": -11.5, "upper_mark_eV": -7.3}, "Bi 6p": {"electrons_per_atom": 4.3, "centre_eV": -2.65, "lower_mark_eV": -5.4, "upper_mark_eV": -1.0}}, "states_at_the_fermi_level_per_eV_per_atom": 0.38, "mean_states_per_eV_per_atom_in_ranges_from_the_fermi_level": {"−1.5 to 0 eV": 0.25, "−0.3 to 0 eV": 0.32, "0 to 0.3 eV": 0.45, "0 to 1.5 eV": 0.64}, "shares_at_the_fermi_level_percent": {"Sr 4d": 42, "Bi 6p": 16, "Au 5d": 5, "Bi 6s": 3, "the rest": 34}, "states_at_the_fermi_level_per_eV_per_atom_of_its_element": {"Sr 4d": 0.4, "Au 5d": 0.045, "Bi 6s": 0.056, "Bi 6p": 0.3}}, "structure": {"cell": {"a": 4.745, "b": 6.776, "c": 8.718}, "sites": [["Sr", "4i", 0, 0, 0.2899], ["Au", "4g", 0, 0.2976, 0], ["Bi", "2b", 0, 0.5, 0.5]], "relaxed_in": "r²SCAN+rVV10", "starting_structure": "a calculated one from the Alexandria database"}, "ground_state": {"method": "r²SCAN+rVV10", "program": "our DFT code", "energy_above_hull_meV_per_atom": 69, "magnetic_order": "none"}, "repeats": [{"of": "the analysis of the shells", "report": ["Our own script projected VASP's r²SCAN+rVV10 states of our DFT code's structure on free atoms' orbitals, made orthogonal by Löwdin's method, so counts and shares are approximate.", "Filled states per atom, of the shells that this analysis covers, with their centre, and in brackets their mean energies around the 10% and the 90% mark: Au 5d, 9.8 electrons at −4.89 eV (−5.64 to −3.97); Bi 6s, 1.9 electrons at −11.26 eV (−11.50 to −7.20); Bi 6p, 4.3 electrons at −2.64 eV (−5.44 to −1.02).", "Energies are from the Fermi level, and states are counted down to −12 eV, or −17 for Bi 6s and Bi 6p. A shell may have gaps between its marks, and a little weight in a distant band can pull either one far out."]}, {"of": "the analysis of the Fermi level", "report": ["Our own script projected VASP's r²SCAN+rVV10 states of our DFT code's structure on free atoms' orbitals, made orthogonal by Löwdin's method, so counts and shares are approximate.", "States at the Fermi level, per eV and per atom of each element: Sr 4d 0.401, Au 5d 0.045, Bi 6s 0.058 and Bi 6p 0.298. So the states there are 42% Sr 4d, 5% Au 5d, 3% Bi 6s, 16% Bi 6p and 34% in other orbitals. The d shell of Sr is wide enough to take in part of its neighbours' states, so its share can be too high.", "All the states, of both spins, per eV and atom: 0.378 at the Fermi level. Below it they average 0.319 over 0.3 eV and 0.251 over 1.5 eV, and above it 0.450 and 0.636.", "Within 1.5 eV of the Fermi level, and averaged over about 0.1 eV, that density is highest (0.86) at +1.45 eV. It is lowest (0.14) at −0.55 eV."]}], "notes_on_the_results": {"notes": ["Within 1.5 eV of the Fermi level the density of states, per eV and atom and averaged over about 0.1 eV, is highest (0.85) at +1.45 eV. Within 1.5 eV of the Fermi level it is lowest (0.15) at −0.55 eV.", "The remaining notes are on the crystal's structure and ground state.", "Another structure of this formula, one from OQMD in space group Cmmm, lies 57 meV per atom below the crystal."]}, "run_times": {"this_property": ["Our DFT code, r²SCAN+rVV10 single point with density of states, 2 runs (5 atoms, 9×9×9 k-mesh, 17×17×17 k-mesh for the density of states): 25 to 33 s each on 16 vCPUs (AMD EPYC).", "Of these, the runs added for the analysis of the shells (methods run: r²SCAN+rVV10) used 6.7 vCPU-minutes.", "Of these, the runs added for the analysis of the Fermi level (methods run: r²SCAN+rVV10) used 8.8 vCPU-minutes.", "A calculation may also rest on runs that weren't added for it."]}}